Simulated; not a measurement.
{"formula": "Ca4P2Te", "space_group": "I-42d", "property": "refractive index and optical absorption", "method": {"name": "r²SCAN+rVV10 by independent particles, moved to HSE06's gap, without excitons, local fields, phonons or spin–orbit coupling", "program": "dft", "known_error": "In our tests on 54 crystals with direct gaps over 1.2 eV, it missed the refractive index measured below the gap by 3% on average, while Abbe numbers were about a quarter too high, and absorption near the edge was often only half the measured."}, "notes": ["The onsets share the error of HSE06's gap. In our tests on 150 semiconductors to which it gave 1 to 4 eV, HSE06 missed the measured gap by 0.3 eV on average, and was up to about 1 eV too narrow in ionic ones.", "The remaining notes are on the crystal's structure and ground state.", "The gap in r²SCAN+rVV10 is typically 20 to 30% too narrow, by our tests."], "caution": "Some of these results are doubtful; see the notes after them.", "structure": {"cell": {"a": 8.96, "c": 8.887}, "sites": [["Ca", "16e", 0.0725, 0.1725, 0.3199], ["P", "8d", 0.3721, 0.25, 0.125], ["Te", "4a", 0, 0, 0]], "relaxed_in": "r²SCAN+rVV10", "starting_structure": "a guess, made by putting other elements into another crystal's structure, and relaxing or resizing it with learned potentials"}, "values": {"refractive_index_at_long_wavelengths": 2.72, "electronic_permittivity": 7.4, "refractive_index_at_589_nm": 3.09, "refractive_index_at_589_nm_by_polarisation": {"across c": 3.08, "along c": 3.11}, "birefringence_at_long_wavelengths": 0.017, "birefringence_at_589_nm": 0.032, "abbe_number": null, "onset_of_direct_absorption_at_1_per_μm_eV": 2.52, "onset_above_band_gap_eV": 0.11, "onset_of_direct_absorption_at_10_per_μm_eV": 2.89, "direct_absorption_at_589_nm_per_μm": 0, "efficiency_of_an_ideal_solar_cell_0.5_μm_thick_by_direct_absorption_percent": 11.4}, "ground_state": {"method": "r²SCAN+rVV10", "program": "dft", "energy_above_hull_meV_per_atom": 0, "magnetic_order": "none"}, "notes_on_the_results": {"notes": ["Every transition is moved up by 0.47 eV, which makes the least direct gap 2.48 eV, as in HSE06. The band gap in HSE06 is 2.41 eV, and without phonons nothing is absorbed between the two.", "The transition across r²SCAN+rVV10's least direct gap, at Γ, is allowed: its Kane energy 2|p|²/m is 2.77 eV, as a mean over polarisations (2.3 across c and 3.6 along c). That is summed over the 3 transitions within about 0.03 eV of the lowest.", "The polarisations' onsets lie close together: their spread, from where one reaches 1 per μm to where all do, is 0.03 eV.", "Up to 9 eV, the mean ε₂, smoothed, has peaks of 13 at 3.5 eV and 9.8 at 5.4 eV.", "The mean index rises by 0.4868 from 656 to 486 nm, for an Abbe number of 4.3, which doesn't count, since the crystal absorbs at or near those wavelengths.", "Sunlight (AM1.5G) offers 7.3 mA/cm² above the band gap of 2.41 eV, of which a film 500 nm thick on a mirror, with no reflection at its front, absorbs 5.9 by direct transitions. With only the radiative loss of a perfect absorber with that gap, a film's efficiency would be 11.4%.", "Spin–orbit coupling, which is left out, narrows the least direct gap by 0.07 eV, and may move the onsets by as much."]}, "run_times": {"this_property": ["HSE06 single point with band energies (14 atoms, 3×3×3 k-mesh, bands at 5 k-points): 47 s on 16 vCPUs (AMD EPYC).", "r²SCAN+rVV10 single point with independent-particle optics, 2 runs (14 atoms, 4×4×4 k-mesh): 31 s (1 k-point for the optics, 65 empty bands) and 6.3 min (105 empty bands) on 4 vCPUs (AMD EPYC).", "Together these used 40 vCPU-minutes."]}}